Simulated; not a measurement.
{"material": "WIr on ZnO(10-10)", "family": "contacts to zinc oxide and gallium oxide", "design": {"semiconductor": "ZnO", "face": "(10-10)", "contact": "WIr"}, "name": "WIr on ZnO(10-10)", "semiconductor": "ZnO", "semiconductor_face": "(10-10)", "contact": "WIr", "contact_structure": "relaxed from COD 1523681", "contact_space_group": "Pmma", "spin": "none, so any magnetic order is left out", "terminating_element": null, "segregated_element": null, "method": "Periodic cells of alternating semiconductor and contact, each with two interfaces and its own orientation of the contact, which takes the strain. The learned potential PET-MAD chose each cell's endings and arrangement. Our DFT code then relaxed all but the semiconductor's middle in r²SCAN (PAW, 480 eV). A barrier joins r²SCAN's Fermi level to the bulk's HSE06 band edges through the electrostatic potential in that middle, with spin–orbit coupling in the valence edge. It and the interface energy are means of the cell's two interfaces. The interface energy is against the bulk semiconductor and the strained contact, whose strain energy is the learned potential's, at the chemical potentials given, which are in the middle of any range that is left free, and against the pure element for any added atoms. That with no reservoir has each cell at the potentials that favour it least, of those that the two crystals allow. A relaxation has settled once its forces are under 0.12 eV/Å and the next step promises under 0.03 eV, or once they are under 0.35 eV/Å and two steps have gained under 0.03 eV.", "check_against_measurements": {"summary": "This method failed its comparison with measurements on such contacts. Against published electron barriers of 28 contacts on ZnO and β-Ga₂O₃, it was 0.57 eV off (root mean square), and 0.28 eV too low on average. The difference between two contacts was 0.75 eV off, which is worse than the 0.25 eV of predicting none, as it makes barriers vary with the metal far more than measured ones do. Compounds and interface energies are unchecked. That comparison came before the search was made to favour stoichiometric faces, and a rerun of most of its cases was still worse than predicting none. The calculated gaps of ZnO and β-Ga₂O₃ are only 2.50 and 4.19 eV, against a measured 3.35 (as quoted in Allen's thesis, University of Canterbury, 2008) and 4.88 (as quoted by Mock et al., Physical Review B 96, 245205, 2017), so hole barriers are probably too low. So these values are this method's, and aren't known to be a real contact's.", "properties": {}}, "notes": ["every interface is clean and at 0 K; the search lets the outer 3 to 4 Å of each crystal mix, which for a reactive metal can take up most or all of the contact, as that may be only 11 Å thick", "the search is short and can miss the lowest arrangement, and the barriers have no image lowering or band bending", "the k-mesh is shifted to leave out the zone's centre, so states at a band's very edge aren't sampled; a negative barrier means that the Fermi level lies in the band, and its size is rough", "VASP supplied the band edges' small steps from the k-mesh to the true extrema, and the spin–orbit shift", "in choosing the cells, any more or less O than a stoichiometric face has was priced at whichever end of the semiconductor's range of chemical potentials favours it least"], "caution": "Some of these results are doubtful; see the notes after them.", "electron_barrier_eV": 0.04, "hole_barrier_eV": 2.46, "hse06_band_gap_eV": 2.5, "interface_energy_J_per_m2": 2.11, "interface_energy_with_no_reservoir_J_per_m2": 2.18, "values_are": "means over the cells", "cells_without_a_result": 0, "barrier_standard_error_eV": 0.19, "barrier_standard_error_is": "from the 0.27 eV by which such a contact's cells usually scatter", "chemical_potentials_against_the_elements_eV": {"Zn": -1.64, "O": -1.64, "W": -0.3, "Ir": -0.3}, "cells": [{"contact_face": "(001)", "contact_strains_percent": [5.2, -2.1], "area_angstrom2": 50.8, "formula": "Ir24O54W22Zn54", "electron_barrier_eV": 0.11, "hole_barrier_eV": 2.39, "interface_energy_J_per_m2": 1.9, "k_mesh": [6, 4, 1], "largest_force_eV_per_angstrom": 0.119, "relaxation_settled": true, "thickest_mixed_layer_angstrom": 0.3, "contact_atoms": 46, "contact_atoms_over_3.6_angstrom_from_the_semiconductors": 28, "structure_from_the_learned_potential": {"lattice_angstrom": [[0.0, 5.226, 0.0], [-9.716, 0.0, 0.0], [2.826, -1.958, 40.039]], "species": ["W", "W", "W", "W", "Ir", "Ir", "Ir", "Ir", "Ir", "Ir", "Ir", "Ir", "Zn", "W", "W", "W", "Zn", "Zn", "O", "O", "O", "O", "O", "O", "Zn", "Zn", "Zn", "Zn", "O", "Zn", "O", "Zn", "O", "O", "Zn", "O", "Zn", "O", "Zn", "O", "O", "Zn", "O", "Zn", "Zn", "Zn", "O", "Zn", "O", "Zn", "O", "Zn", "O", "Zn", "O", "Zn", "O", "Zn", "O", "Zn", "O", "Zn", "O", "Zn", "O", "Zn", "O", "Zn", "O", "Zn", "O", "Zn", "O", "Zn", "O", "Zn", "O", "Zn", "O", "Zn", "O", "Zn", "O", "Zn", "O", "Zn", "O", "Zn", "O", "Zn", "O", "Zn", "O", "Zn", "Zn", "O", "Zn", "O", "O", "Zn", "O", "Zn", "O", "Zn", "O", "O", "Zn", "O", "Zn", "O", "Zn", "Zn", "Zn", "Zn", "O", "O", "O", "O", "O", "O", "Zn", "Zn", "W", "W", "W", "Zn", "Ir", "Ir", "Ir", "Ir", "Ir", "Ir", "Ir", "Ir", "W", "W", "W", "W", "W", "W", "W", "W", "Ir", "Ir", "Ir", "Ir", "Ir", "Ir", "Ir", "Ir", "W", "W", "W", "W"], "cartesian_positions_angstrom": [[-0.116, 4.888, -16.797], [-7.41, 0.984, -16.784], [-2.56, 3.585, -16.77], [-4.98, 2.282, -16.74], [-0.137, 2.268, -16.16], [-7.412, 3.595, -16.147], [-4.983, 4.892, -16.066], [-2.554, 0.969, -16.072], [-8.632, 0.313, -14.487], [-1.332, 4.145, -14.44], [-6.197, 1.716, -14.402], [-3.739, 2.926, -14.329], [-8.66, 2.906, -13.912], [-1.216, 1.356, -13.693], [-6.4, 4.427, -13.665], [-3.83, 0.295, -13.648], [-2.14, 3.391, -12.138], [-5.034, 2.51, -12.126], [-6.7, 4.728, -11.955], [-1.217, 1.253, -11.901], [-3.976, 0.419, -11.857], [-4.883, 3.118, -10.311], [-1.744, 3.452, -10.273], [-8.14, 3.17, -10.256], [-7.982, 5.056, -10.214], [-1.577, 0.193, -10.161], [-4.815, 5.098, -10.123], [-0.044, 2.645, -9.444], [-9.592, 0.645, -9.372], [-6.579, 2.548, -9.356], [-6.411, 0.582, -9.31], [-3.269, 2.622, -9.285], [-3.214, 0.662, -9.232], [-0.034, 3.24, -7.528], [-9.688, 5.22, -7.493], [-6.479, 3.221, -7.489], [-6.469, 5.199, -7.425], [-3.254, 3.25, -7.442], [-3.218, 5.224, -7.376], [-8.091, 0.632, -6.541], [-1.574, 0.636, -6.532], [-8.128, 2.618, -6.571], [-4.857, 0.626, -6.511], [-1.608, 2.618, -6.534], [-4.882, 2.604, -6.524], [-4.86, -0.002, -4.642], [-4.86, 3.247, -4.668], [-1.614, 0.006, -4.657], [-1.62, 3.251, -4.674], [-8.099, 0.003, -4.666], [-8.1, 3.244, -4.695], [-6.478, 2.62, -3.74], [-6.478, 0.64, -3.74], [-3.239, 2.62, -3.74], [-3.239, 0.64, -3.74], [0.0, 2.62, -3.74], [0.0, 0.64, -3.74], [-3.239, 0.008, -1.87], [-3.239, 3.253, -1.87], [0.0, 0.008, -1.87], [0.0, 3.253, -1.87], [-6.478, 0.008, -1.87], [-6.478, 3.253, -1.87], [-4.858, 2.62, -0.935], [-4.858, 0.64, -0.935], [-1.619, 2.62, -0.935], [-1.619, 0.64, -0.935], [-8.097, 2.62, -0.935], [-8.097, 0.64, -0.935], [-1.619, 0.008, 0.935], [-1.619, 3.253, 0.935], [-8.097, 0.008, 0.935], [-8.097, 3.253, 0.935], [-4.858, 0.008, 0.935], [-4.858, 3.253, 0.935], [-3.239, 2.62, 1.87], [-3.239, 0.64, 1.87], [0.0, 2.62, 1.87], [0.0, 0.64, 1.87], [-6.478, 2.62, 1.87], [-6.478, 0.64, 1.87], [0.0, 0.008, 3.74], [0.0, 3.253, 3.74], [-6.478, 0.008, 3.74], [-6.478, 3.253, 3.74], [-3.239, 0.008, 3.74], [-3.239, 3.253, 3.74], [-1.621, 2.618, 4.668], [-1.623, 0.634, 4.693], [-8.099, 2.613, 4.644], [-8.099, 0.636, 4.666], [-4.852, 2.62, 4.659], [-4.859, 0.64, 4.672], [-8.12, 5.223, 6.525], [-4.847, 5.236, 6.534], [-8.093, 3.245, 6.51], [-1.649, 5.237, 6.571], [-4.81, 3.255, 6.532], [-1.611, 3.251, 6.541], [-6.454, 2.62, 7.379], [-6.492, 0.645, 7.442], [-9.704, 2.596, 7.427], [-0.001, 0.617, 7.487], [-3.208, 2.615, 7.495], [-3.272, 0.635, 7.525], [-6.451, 3.286, 9.233], [-6.506, 5.247, 9.287], [-9.647, 3.208, 9.309], [-0.099, 5.174, 9.356], [-3.113, 3.269, 9.373], [-3.282, 0.042, 9.44], [-8.05, 2.5, 10.125], [-4.814, 2.818, 10.163], [-1.501, 2.454, 10.214], [-1.663, 0.57, 10.251], [-4.98, 0.852, 10.27], [-8.121, 0.52, 10.31], [-7.22, 3.057, 11.859], [-4.458, 3.882, 11.901], [-0.22, 2.124, 11.954], [-8.258, 5.14, 12.128], [-5.36, 0.783, 12.138], [-7.07, 2.914, 13.65], [-9.638, 1.823, 13.665], [-4.454, 3.971, 13.697], [-2.181, 0.301, 13.915], [-6.984, 0.326, 14.338], [-9.441, 4.336, 14.404], [-4.576, 1.543, 14.444], [-2.158, 2.936, 14.489], [-8.23, 2.287, 16.07], [-5.802, 3.59, 16.075], [-0.941, 0.991, 16.151], [-3.383, 4.886, 16.162], [-8.225, 4.903, 16.737], [-5.802, 0.979, 16.772], [-0.936, 3.606, 16.787], [-3.358, 2.283, 16.796], [-2.156, 0.325, 18.488], [-9.45, 1.625, 18.452], [-4.589, 4.253, 18.459], [-7.028, 2.946, 18.445], [-9.44, 4.242, 19.175], [-7.021, 0.332, 19.161], [-2.151, 2.938, 19.196], [-4.588, 1.638, 19.178], [-0.942, 0.976, 20.878], [-8.236, 2.288, 20.858], [-3.37, 4.891, 20.87], [-5.806, 3.59, 20.845], [-0.946, 3.594, 21.592], [-8.232, 4.904, 21.578], [-3.374, 2.276, 21.59], [-5.802, 0.975, 21.551]]}, "structure_relaxed_in_r2scan": {"lattice_angstrom": [[0.0, 5.226, 0.0], [-9.716, 0.0, 0.0], [2.833, -1.941, 40.039]], "species": ["W", "W", "W", "W", "Ir", "Ir", "Ir", "Ir", "Ir", "Ir", "Ir", "Ir", "Zn", "W", "W", "W", "Zn", "Zn", "O", "O", "O", "O", "O", "O", "Zn", "Zn", "Zn", "Zn", "O", "Zn", "O", "Zn", "O", "O", "Zn", "O", "Zn", "O", "Zn", "O", "O", "Zn", "O", "Zn", "Zn", "Zn", "O", "Zn", "O", "Zn", "O", "Zn", "O", "Zn", "O", "Zn", "O", "Zn", "O", "Zn", "O", "Zn", "O", "Zn", "O", "Zn", "O", "Zn", "O", "Zn", "O", "Zn", "O", "Zn", "O", "Zn", "O", "Zn", "O", "Zn", "O", "Zn", "O", "Zn", "O", "Zn", "O", "Zn", "O", "Zn", "O", "Zn", "O", "Zn", "Zn", "O", "Zn", "O", "O", "Zn", "O", "Zn", "O", "Zn", "O", "O", "Zn", "O", "Zn", "O", "Zn", "Zn", "Zn", "Zn", "O", "O", "O", "O", "O", "O", "Zn", "Zn", "W", "W", "W", "Zn", "Ir", "Ir", "Ir", "Ir", "Ir", "Ir", "Ir", "Ir", "W", "W", "W", "W", "W", "W", "W", "W", "Ir", "Ir", "Ir", "Ir", "Ir", "Ir", "Ir", "Ir", "W", "W", "W", "W"], "cartesian_positions_angstrom": [[-0.137, 4.883, -16.781], [-7.424, 0.972, -16.782], [-2.571, 3.565, -16.803], [-4.979, 2.257, -16.769], [-0.157, 2.271, -16.152], [-7.414, 3.574, -16.125], [-4.972, 4.847, -16.082], [-2.583, 0.969, -16.103], [-8.639, 0.321, -14.486], [-1.376, 4.216, -14.438], [-6.176, 1.638, -14.412], [-3.719, 2.894, -14.323], [-8.692, 2.927, -13.884], [-1.283, 1.394, -13.72], [-6.344, 4.37, -13.682], [-3.844, 0.283, -13.633], [-2.088, 3.403, -12.14], [-4.913, 2.507, -12.114], [-6.775, 4.681, -12.0], [-1.211, 1.303, -11.92], [-4.023, 0.454, -11.841], [-4.875, 3.126, -10.3], [-1.743, 3.487, -10.27], [-8.145, 3.187, -10.204], [-7.989, 5.068, -10.242], [-1.578, 0.229, -10.195], [-4.808, 5.103, -10.121], [-0.056, 2.659, -9.434], [-9.596, 0.661, -9.383], [-6.569, 2.556, -9.358], [-6.411, 0.588, -9.323], [-3.259, 2.638, -9.276], [-3.205, 0.678, -9.231], [-0.038, 3.251, -7.512], [-9.688, 5.229, -7.507], [-6.474, 3.229, -7.48], [-6.47, 5.205, -7.438], [-3.252, 3.261, -7.431], [-3.213, 5.234, -7.381], [-8.091, 0.638, -6.545], [-1.57, 0.643, -6.531], [-8.126, 2.623, -6.575], [-4.858, 0.631, -6.514], [-1.609, 2.622, -6.528], [-4.881, 2.606, -6.522], [-4.86, -0.001, -4.648], [-4.859, 3.25, -4.662], [-1.613, 0.007, -4.662], [-1.621, 3.255, -4.666], [-8.099, 0.005, -4.674], [-8.1, 3.247, -4.692], [-6.478, 2.62, -3.74], [-6.478, 0.64, -3.74], [-3.239, 2.62, -3.74], [-3.239, 0.64, -3.74], [0.0, 2.62, -3.74], [0.0, 0.64, -3.74], [-3.239, 0.008, -1.87], [-3.239, 3.253, -1.87], [0.0, 0.008, -1.87], [0.0, 3.253, -1.87], [-6.478, 0.008, -1.87], [-6.478, 3.253, -1.87], [-4.858, 2.62, -0.935], [-4.858, 0.64, -0.935], [-1.619, 2.62, -0.935], [-1.619, 0.64, -0.935], [-8.097, 2.62, -0.935], [-8.097, 0.64, -0.935], [-1.619, 0.008, 0.935], [-1.619, 3.253, 0.935], [-8.097, 0.008, 0.935], [-8.097, 3.253, 0.935], [-4.858, 0.008, 0.935], [-4.858, 3.253, 0.935], [-3.239, 2.62, 1.87], [-3.239, 0.64, 1.87], [0.0, 2.62, 1.87], [0.0, 0.64, 1.87], [-6.478, 2.62, 1.87], [-6.478, 0.64, 1.87], [0.0, 0.008, 3.74], [0.0, 3.253, 3.74], [-6.478, 0.008, 3.74], [-6.478, 3.253, 3.74], [-3.239, 0.008, 3.74], [-3.239, 3.253, 3.74], [-1.621, 2.619, 4.675], [-1.623, 0.635, 4.692], [-8.099, 2.614, 4.649], [-8.098, 0.638, 4.662], [-4.852, 2.621, 4.663], [-4.86, 0.643, 4.665], [-8.119, 5.224, 6.522], [-4.848, 5.239, 6.529], [-8.095, 3.248, 6.514], [-1.648, 5.24, 6.576], [-4.808, 3.261, 6.532], [-1.613, 3.255, 6.545], [-6.451, 2.627, 7.383], [-6.49, 0.654, 7.432], [-9.708, 2.598, 7.438], [0.004, 0.622, 7.479], [-3.21, 2.622, 7.509], [-3.276, 0.644, 7.512], [-6.442, 3.3, 9.232], [-6.498, 5.26, 9.279], [-9.648, 3.21, 9.323], [-0.09, 5.178, 9.359], [-3.118, 3.282, 9.385], [-3.295, 0.055, 9.435], [-8.046, 2.5, 10.123], [-4.816, 2.852, 10.199], [-1.51, 2.465, 10.243], [-1.667, 0.584, 10.202], [-4.981, 0.884, 10.273], [-8.113, 0.523, 10.303], [-7.264, 3.083, 11.842], [-4.448, 3.929, 11.926], [-0.3, 2.081, 12.0], [-8.159, 5.127, 12.117], [-5.333, 0.802, 12.142], [-7.084, 2.912, 13.635], [-9.58, 1.771, 13.68], [-4.522, 4.025, 13.725], [-2.21, 0.328, 13.886], [-6.961, 0.301, 14.325], [-9.417, 4.265, 14.413], [-4.615, 1.62, 14.438], [-2.158, 2.95, 14.488], [-8.212, 2.256, 16.082], [-5.824, 3.6, 16.106], [-0.938, 0.978, 16.128], [-3.396, 4.902, 16.15], [-8.222, 4.894, 16.767], [-5.808, 0.968, 16.807], [-0.939, 3.597, 16.782], [-3.375, 2.287, 16.782], [-2.163, 0.32, 18.482], [-9.444, 1.61, 18.448], [-4.589, 4.235, 18.46], [-7.032, 2.938, 18.456], [-9.449, 4.232, 19.166], [-7.022, 0.321, 19.168], [-2.16, 2.932, 19.173], [-4.586, 1.62, 19.176], [-0.948, 0.971, 20.868], [-8.234, 2.28, 20.865], [-3.374, 4.885, 20.874], [-5.805, 3.582, 20.868], [-0.948, 3.585, 21.581], [-8.235, 4.895, 21.577], [-3.372, 2.269, 21.597], [-5.796, 0.965, 21.557]]}}, {"contact_face": "(110)", "contact_strains_percent": [0.6, -0.4], "area_angstrom2": 50.8, "formula": "Ir22O48W23Zn48", "electron_barrier_eV": -0.03, "hole_barrier_eV": 2.53, "interface_energy_J_per_m2": 2.32, "rough_electron_barriers_at_the_semiconductors_upper_and_lower_faces_from_the_field_in_its_middle_eV": [-0.09, 0.02], "k_mesh": [6, 4, 1], "largest_force_eV_per_angstrom": 0.085, "relaxation_settled": true, "thickest_mixed_layer_angstrom": 0.0, "contact_atoms": 45, "contact_atoms_over_3.6_angstrom_from_the_semiconductors": 28, "structure_from_the_learned_potential": {"lattice_angstrom": [[0.0, 5.226, 0.0], [-9.716, 0.0, 0.0], [-1.336, 0.584, 36.791]], "species": ["Ir", "W", "Ir", "W", "W", "Ir", "W", "Ir", "Ir", "Ir", "W", "W", "Zn", "Zn", "O", "O", "O", "Zn", "O", "O", "Zn", "Zn", "Zn", "O", "Zn", "O", "O", "Zn", "O", "Zn", "O", "Zn", "Zn", "O", "O", "Zn", "O", "O", "O", "Zn", "Zn", "Zn", "Zn", "O", "Zn", "O", "Zn", "O", "Zn", "O", "Zn", "O", "Zn", "O", "Zn", "O", "Zn", "O", "Zn", "O", "Zn", "O", "Zn", "O", "Zn", "O", "Zn", "O", "Zn", "O", "Zn", "O", "Zn", "O", "Zn", "O", "Zn", "O", "Zn", "O", "Zn", "O", "Zn", "O", "Zn", "O", "Zn", "O", "Zn", "O", "Zn", "O", "O", "Zn", "Zn", "O", "Zn", "O", "O", "Zn", "Zn", "O", "O", "Zn", "Zn", "O", "O", "Zn", "W", "W", "W", "Ir", "Ir", "W", "W", "Ir", "Ir", "W", "W", "Ir", "Ir", "W", "W", "Ir", "Ir", "Ir", "Ir", "W", "W", "W", "W", "Ir", "Ir", "Ir", "Ir", "W", "W", "W", "W", "Ir", "Ir"], "cartesian_positions_angstrom": [[-4.531, 4.99, -16.194], [-0.386, 2.298, -16.131], [-9.353, 5.018, -16.043], [-5.214, 2.396, -16.122], [-2.078, 4.241, -14.982], [-2.811, 1.519, -14.95], [-6.937, 4.202, -14.933], [-7.512, 1.607, -14.834], [-4.316, 3.575, -13.938], [-9.468, 3.359, -13.892], [-5.205, 0.774, -13.729], [-9.662, 0.643, -13.249], [-1.983, 2.88, -12.477], [-7.67, 2.58, -12.293], [-1.426, 0.885, -12.148], [-8.42, 0.521, -11.945], [-5.275, 0.79, -11.862], [-4.661, 2.767, -11.74], [-1.656, 3.259, -10.472], [-8.0, 3.126, -10.422], [-1.634, 5.226, -10.345], [-8.113, 5.077, -10.128], [-4.909, 5.227, -10.078], [-4.865, 3.263, -9.957], [-0.018, 2.571, -9.522], [-3.211, 0.637, -9.365], [-0.041, 0.595, -9.362], [-3.107, 2.614, -9.278], [-6.559, 0.575, -9.226], [-6.546, 2.538, -9.215], [-9.712, 3.208, -7.62], [-0.022, 5.195, -7.481], [-3.222, 5.224, -7.452], [-3.199, 3.246, -7.446], [-6.502, 3.216, -7.4], [-6.499, 5.187, -7.342], [-4.842, 0.627, -6.541], [-1.61, 0.63, -6.542], [-8.149, 0.612, -6.523], [-1.562, 2.608, -6.543], [-8.16, 2.589, -6.534], [-4.835, 2.609, -6.525], [-4.854, 0.004, -4.65], [-4.856, 3.251, -4.673], [-1.618, 0.004, -4.658], [-1.612, 3.247, -4.692], [-8.103, -0.006, -4.642], [-8.104, 3.241, -4.686], [-6.478, 2.62, -3.74], [-6.478, 0.64, -3.74], [-3.239, 2.62, -3.74], [-3.239, 0.64, -3.74], [0.0, 2.62, -3.74], [0.0, 0.64, -3.74], [-3.239, 0.008, -1.87], [-3.239, 3.253, -1.87], [0.0, 0.008, -1.87], [0.0, 3.253, -1.87], [-6.478, 0.008, -1.87], [-6.478, 3.253, -1.87], [-4.858, 2.62, -0.935], [-4.858, 0.64, -0.935], [-1.619, 2.62, -0.935], [-1.619, 0.64, -0.935], [-8.097, 2.62, -0.935], [-8.097, 0.64, -0.935], [-1.619, 0.008, 0.935], [-1.619, 3.253, 0.935], [-8.097, 0.008, 0.935], [-8.097, 3.253, 0.935], [-4.858, 0.008, 0.935], [-4.858, 3.253, 0.935], [-3.239, 2.62, 1.87], [-3.239, 0.64, 1.87], [0.0, 2.62, 1.87], [0.0, 0.64, 1.87], [-6.478, 2.62, 1.87], [-6.478, 0.64, 1.87], [0.0, 0.008, 3.74], [0.0, 3.253, 3.74], [-6.478, 0.008, 3.74], [-6.478, 3.253, 3.74], [-3.239, 0.008, 3.74], [-3.239, 3.253, 3.74], [-1.629, 2.606, 4.634], [-1.635, 0.624, 4.724], [-8.091, 2.596, 4.588], [-8.1, 0.633, 4.633], [-4.85, 2.632, 4.691], [-4.849, 0.639, 4.726], [-8.121, 5.176, 6.45], [-8.049, 3.218, 6.45], [-1.65, 3.25, 6.511], [-4.791, 5.251, 6.593], [-1.732, 5.227, 6.598], [-4.784, 3.262, 6.618], [0.0, 2.543, 7.231], [-6.506, 0.635, 7.368], [-0.022, 0.581, 7.388], [-6.449, 2.619, 7.399], [-3.178, 2.653, 7.583], [-3.274, 0.671, 7.731], [-9.389, 3.256, 9.033], [-6.747, 0.152, 9.209], [-9.685, 5.194, 9.261], [-6.747, 3.278, 9.288], [-2.621, 3.371, 9.36], [-3.482, 0.455, 9.717], [-8.362, 2.208, 10.19], [-2.004, 3.438, 11.066], [-6.384, 3.545, 11.294], [-5.745, 0.922, 11.319], [-0.97, 0.872, 11.315], [-8.239, 0.203, 12.372], [-3.378, 0.3, 12.438], [-4.099, 2.886, 12.383], [-9.036, 2.865, 12.413], [-6.632, 2.103, 13.605], [-1.7, 2.113, 13.636], [-1.012, 4.71, 13.622], [-5.848, 4.725, 13.63], [-3.402, 3.989, 14.773], [-8.262, 4.021, 14.773], [-4.142, 1.377, 14.782], [-8.99, 1.369, 14.768], [-5.864, 3.257, 15.947], [-0.988, 3.252, 15.98], [-6.583, 0.662, 15.973], [-1.723, 0.636, 15.963], [-3.396, 2.534, 17.128], [-8.271, 2.519, 17.142], [-4.134, 5.132, 17.136], [-8.986, 5.136, 17.155], [-5.848, 1.814, 18.299], [-0.98, 1.79, 18.334], [-6.593, 4.398, 18.308], [-1.714, 4.406, 18.347], [-3.399, 1.067, 19.453], [-8.25, 1.076, 19.536], [-4.11, 3.68, 19.521], [-8.994, 3.688, 19.545]]}, "structure_relaxed_in_r2scan": {"lattice_angstrom": [[0.0, 5.226, 0.0], [-9.716, 0.0, 0.0], [-1.309, 0.521, 36.695]], "species": ["Ir", "W", "Ir", "W", "W", "Ir", "W", "Ir", "Ir", "Ir", "W", "W", "Zn", "Zn", "O", "O", "O", "Zn", "O", "O", "Zn", "Zn", "Zn", "O", "Zn", "O", "O", "Zn", "O", "Zn", "O", "Zn", "Zn", "O", "O", "Zn", "O", "O", "O", "Zn", "Zn", "Zn", "Zn", "O", "Zn", "O", "Zn", "O", "Zn", "O", "Zn", "O", "Zn", "O", "Zn", "O", "Zn", "O", "Zn", "O", "Zn", "O", "Zn", "O", "Zn", "O", "Zn", "O", "Zn", "O", "Zn", "O", "Zn", "O", "Zn", "O", "Zn", "O", "Zn", "O", "Zn", "O", "Zn", "O", "Zn", "O", "Zn", "O", "Zn", "O", "Zn", "O", "O", "Zn", "Zn", "O", "Zn", "O", "O", "Zn", "Zn", "O", "O", "Zn", "Zn", "O", "O", "Zn", "W", "W", "W", "Ir", "Ir", "W", "W", "Ir", "Ir", "W", "W", "Ir", "Ir", "W", "W", "Ir", "Ir", "Ir", "Ir", "W", "W", "W", "W", "Ir", "Ir", "Ir", "Ir", "W", "W", "W", "W", "Ir", "Ir"], "cartesian_positions_angstrom": [[-4.534, 5.089, -16.152], [-0.35, 2.373, -16.192], [-9.36, 5.103, -16.017], [-5.227, 2.485, -16.098], [-2.126, 4.372, -14.924], [-2.824, 1.613, -14.958], [-6.968, 4.293, -14.902], [-7.55, 1.69, -14.827], [-4.365, 3.605, -13.907], [-9.575, 3.382, -13.919], [-5.188, 0.839, -13.726], [-9.576, 0.678, -13.224], [-2.031, 2.859, -12.52], [-7.643, 2.747, -12.352], [-1.389, 0.881, -12.164], [-8.357, 0.612, -11.912], [-5.242, 0.847, -11.85], [-4.768, 2.834, -11.719], [-1.663, 3.274, -10.48], [-7.998, 3.181, -10.43], [-1.624, 5.239, -10.389], [-8.1, 5.126, -10.125], [-4.894, 5.263, -10.105], [-4.868, 3.305, -9.912], [-0.02, 2.596, -9.569], [-3.192, 0.659, -9.363], [-0.041, 0.624, -9.359], [-3.105, 2.638, -9.294], [-6.544, 0.615, -9.211], [-6.558, 2.574, -9.216], [-9.71, 3.223, -7.627], [-0.023, 5.209, -7.5], [-3.214, 5.236, -7.478], [-3.193, 3.258, -7.437], [-6.509, 3.236, -7.379], [-6.494, 5.206, -7.351], [-4.832, 0.638, -6.536], [-1.606, 0.638, -6.535], [-8.149, 0.623, -6.517], [-1.557, 2.616, -6.555], [-8.168, 2.6, -6.541], [-4.833, 2.621, -6.537], [-4.853, 0.006, -4.662], [-4.856, 3.253, -4.667], [-1.619, 0.005, -4.669], [-1.61, 3.248, -4.686], [-8.103, -0.003, -4.652], [-8.106, 3.244, -4.676], [-6.478, 2.62, -3.74], [-6.478, 0.64, -3.74], [-3.239, 2.62, -3.74], [-3.239, 0.64, -3.74], [0.0, 2.62, -3.74], [0.0, 0.64, -3.74], [-3.239, 0.008, -1.87], [-3.239, 3.253, -1.87], [0.0, 0.008, -1.87], [0.0, 3.253, -1.87], [-6.478, 0.008, -1.87], [-6.478, 3.253, -1.87], [-4.858, 2.62, -0.935], [-4.858, 0.64, -0.935], [-1.619, 2.62, -0.935], [-1.619, 0.64, -0.935], [-8.097, 2.62, -0.935], [-8.097, 0.64, -0.935], [-1.619, 0.008, 0.935], [-1.619, 3.253, 0.935], [-8.097, 0.008, 0.935], [-8.097, 3.253, 0.935], [-4.858, 0.008, 0.935], [-4.858, 3.253, 0.935], [-3.239, 2.62, 1.87], [-3.239, 0.64, 1.87], [0.0, 2.62, 1.87], [0.0, 0.64, 1.87], [-6.478, 2.62, 1.87], [-6.478, 0.64, 1.87], [0.0, 0.008, 3.74], [0.0, 3.253, 3.74], [-6.478, 0.008, 3.74], [-6.478, 3.253, 3.74], [-3.239, 0.008, 3.74], [-3.239, 3.253, 3.74], [-1.632, 2.611, 4.656], [-1.636, 0.631, 4.697], [-8.091, 2.6, 4.607], [-8.098, 0.64, 4.612], [-4.846, 2.635, 4.72], [-4.847, 0.642, 4.717], [-8.111, 5.198, 6.448], [-8.065, 3.237, 6.45], [-1.682, 3.262, 6.517], [-4.795, 5.26, 6.611], [-1.743, 5.238, 6.586], [-4.787, 3.266, 6.633], [-0.02, 2.577, 7.252], [-6.503, 0.654, 7.359], [-0.029, 0.613, 7.322], [-6.462, 2.632, 7.418], [-3.186, 2.668, 7.66], [-3.265, 0.68, 7.716], [-9.477, 3.308, 9.047], [-6.764, 0.162, 9.218], [-9.67, 5.252, 9.201], [-6.835, 3.324, 9.257], [-2.672, 3.404, 9.424], [-3.413, 0.366, 9.708], [-8.382, 2.221, 10.125], [-1.857, 3.483, 11.078], [-6.417, 3.492, 11.295], [-5.688, 0.928, 11.284], [-0.905, 0.893, 11.294], [-8.22, 0.204, 12.41], [-3.393, 0.263, 12.419], [-4.058, 2.908, 12.441], [-8.982, 2.846, 12.407], [-6.574, 2.053, 13.57], [-1.689, 2.081, 13.586], [-0.968, 4.667, 13.575], [-5.813, 4.685, 13.586], [-3.347, 3.973, 14.76], [-8.22, 4.02, 14.75], [-4.103, 1.351, 14.734], [-8.956, 1.36, 14.731], [-5.818, 3.246, 15.902], [-0.946, 3.231, 15.925], [-6.553, 0.631, 15.924], [-1.686, 0.621, 15.902], [-3.366, 2.529, 17.093], [-8.231, 2.544, 17.106], [-4.108, 5.132, 17.095], [-8.965, 5.142, 17.11], [-5.809, 1.812, 18.253], [-0.943, 1.788, 18.269], [-6.562, 4.389, 18.241], [-1.704, 4.414, 18.264], [-3.368, 1.08, 19.412], [-8.209, 1.097, 19.483], [-4.076, 3.709, 19.474], [-8.967, 3.723, 19.487]]}}], "notes_on_the_results": {"notes": ["at electron barriers under 0.37 eV the Fermi level is inside r²SCAN's own conduction band, whose electrons may hold the barrier up", "the search could add or remove atoms at the chemical potentials given, as if from a reservoir, and the interface energy includes what that gained; had the two crystals been their only source, with pure elements left over, the same cells would give 2.18 J/m², or less if those elements reacted in turn"]}, "run_times": ["structure search with the learned potential PET-MAD, 7 runs (98 to 214 atoms): 519 to 1,031 s each on 16 vCPUs (AMD EPYC).", "r²SCAN relaxation in our DFT code, 2 runs (141 to 154 atoms): 288 to 495 s each on 16 vCPUs (Intel Xeon).", "r²SCAN single point in our DFT code (154 atoms): 2,085 s on 16 vCPUs (Intel Xeon).", "r²SCAN single point in our DFT code (141 atoms): 269 s on 16 vCPUs (Intel Xeon)."]}